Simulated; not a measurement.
{"material": "amorphous TeO₂", "defect": "Sb in place of Te", "method": "These results are calculated by density functional theory, in the hybrid HSE06 unless a key names another functional. The film is modelled by 6 periodic cells, with no surface, which were chosen from 8 for a low energy and a wide gap. First the learned potential PET-MAD-S 1.6 quenched them from the melt at about 50 K/ps, with springs to keep hot anions from pairing. r²SCAN then aged each by keeping whichever of over 100 local disturbances lowered it, and r²SCAN+rVV10 relaxed it to zero stress. Plain r²SCAN then relaxed its atoms once more. Each site is a random Te atom of a cell. The film only relaxes about the defect, and isn't melted or annealed with it, so an impurity that was there during growth may be bonded otherwise. Our plane-wave PAW DFT code relaxed each charge at fixed volume and spin, first in r²SCAN (500 eV) from distorted starts and from the neighbouring charges' structures, and then in HSE06 (450 eV) from the best of those, at Γ. Spin–orbit coupling and zero-point motion are left out. Charged cells have Kumagai and Oba's correction, and vertical levels that of Gake et al., both in our own code, with the film's dielectric constants from perturbation theory in r²SCAN, at Γ in one to three of its cells.", "known_error": "In our tests, mostly on vacancies, H and main-group guests in oxides and nitrides, a site's thermodynamic level in HSE06 moved by 0.05 eV in VASP at the same structures (root mean square), by 0.2 in a cell four times as large, and by 0.2 with 60% more starts, which moved a mean of six sites by 0.1. Most hardly moved, and a few by 1 eV or more. Those starts moved HSE06's vertical levels by 0.4 eV, and formation energies in both HSE06 and r²SCAN by 0.2, apart from two sites in Si₃N₄. Where we compared them, HSE06's gaps of such cells lay from about 1.5 eV under measured ones (SiO₂ and AlN) to about 1 over (Nb₂O₅), so whether a level near an edge is in a real film's gap isn't settled.", "check_against_measurements": "In HSE06, eleven vertical levels in amorphous oxides were 0.9 eV from measured absorption, photoemission and detrapping energies (root mean square), which misses our bar of 0.6, though an absorption also has the attraction that these leave out. The error in a change was 1.2 eV, against 2.1 for predicting none. HSE06's thermodynamic levels in two silicate glasses failed against redox potentials in melts: under 80% of pairs were in order, and changes were worse than predicting none. A melt compensates each charge and these cells don't, and the errors follow the defect's charge, by about 1 eV for each unit.", "definitions": "A level is the Fermi level at which two relaxed charges are equal in energy, whatever barrier lies between them. A vertical level keeps the atoms of its first charge, and has no attraction between electron and hole. Each method's edges are its own highest filled and lowest empty levels of the same cell with nothing added. They can be tail states, and they and the film's own traps can lie on the miscoordinated atoms that a fast quench leaves. U is the level at which a charge gains an electron less that at which it loses one. It is given only at sites where every carrier is on or beside the defect, and the spin on the Sb changes in both steps with no bond between anions made or broken, so its mean needn't be the difference of the mean levels. A carrier counts as spread if under about half of it lies in a sphere of 15 atoms' volume. So small a cell can't hold a shallow, hydrogen-like state. A state with no unpaired electron is spin-restricted. Each method has its own state of each charge, which is the lowest that it found, except that one with a spread carrier has to be 0.7 eV lower to count, and one with a carrier trapped elsewhere 0.5 eV. Charges that weren't tried can be lower, as the film itself can trap further carriers. A bond is any contact within 0.45 Å of the covalent radii's sum that no third atom bridges at over 80°. Formation energies have the Fermi level at the method's own valence edge, and exchange atoms with rhombohedral Sb and trigonal Te. They leave out what the glass itself gained, where undoing the defect shows a gain. If the Sb held all the change, its formal valence would be the charge plus 4. An atom's spin or share is that in its Voronoi cell.", "charges_tried": ["+1", "0", "−1"], "site": "5 of 6", "place_angstrom": [3.6, 7.85, 2.86], "bonds_of_the_Te_that_was_there_in_r2scan": "O at 1.85, O at 1.89, O at 1.99, O at 2.39 Å", "the_host_cells_atoms_by_number_of_bonds_in_r2scan": {"O": {"1": 1, "2": 65, "3": 2}, "Te": {"3": 4, "4": 25, "5": 5}}, "structure_before_relaxing_made_from_the_r2scan_host": {"lattice_angstrom": [[12.574, 0.032, -0.291], [0.032, 11.665, -0.038], [-0.258, -0.028, 11.181]], "positions_angstrom": {"O1": [0.52, 10.68, 10.92], "O2": [9.91, 9.44, 11.04], "O3": [12.0, 6.35, 7.0], "O4": [8.89, 9.52, 8.34], "O5": [4.93, 3.18, 3.25], "O6": [6.46, -0.12, 7.55], "O7": [4.6, 9.56, 8.52], "O8": [0.68, 1.21, 1.85], "O9": [9.01, 0.64, 2.84], "O10": [11.09, 11.69, 1.12], "O11": [9.61, 11.72, 9.86], "O12": [6.36, 7.55, 6.19], "O13": [-0.22, 10.76, 5.29], "O14": [4.66, 12.08, 9.46], "O15": [1.42, 6.63, 9.07], "O16": [10.98, 7.54, 3.97], "O17": [11.36, 1.47, 5.53], "O18": [5.61, 6.87, 1.09], "O19": [7.03, 4.69, 2.58], "O20": [1.68, 0.6, 4.21], "O21": [7.21, 0.38, 4.92], "O22": [8.12, 9.42, 5.86], "O23": [4.59, 0.65, 3.87], "O24": [3.28, 0.11, 6.55], "O25": [2.53, 8.53, 4.22], "O26": [6.28, 4.88, 5.24], "O27": [0.02, 3.37, 7.54], "O28": [4.79, 9.3, 2.68], "O29": [5.61, 9.98, 0.07], "O30": [5.69, 5.47, 7.79], "O31": [7.09, 2.93, 7.93], "O32": [1.32, 0.84, 9.11], "O33": [3.72, 7.37, 7.41], "O34": [8.34, 7.42, 3.87], "O35": [7.58, 5.13, 9.59], "O36": [7.89, 8.66, 1.48], "O37": [6.65, 11.11, 2.4], "O38": [5.49, 1.29, 0.87], "O39": [0.52, 7.61, 2.52], "O40": [2.51, 8.98, 1.06], "O41": [3.1, 2.18, 10.62], "O42": [5.11, 4.01, 11.7], "O43": [0.84, 6.34, 4.96], "O44": [9.68, 4.63, 2.77], "O45": [0.65, 10.22, 2.67], "O46": [10.0, 9.7, 2.61], "O47": [5.34, 10.16, 5.55], "O48": [10.81, 9.16, 6.41], "O49": [1.93, 9.74, 8.71], "O50": [10.05, 4.81, 7.82], "O51": [2.04, 5.76, 11.63], "O52": [7.14, 1.06, 10.08], "O53": [2.51, 4.11, 2.59], "O54": [10.71, 2.78, 1.19], "O55": [10.77, 4.08, 5.16], "O56": [1.33, 8.16, 6.81], "O57": [4.98, 7.26, 4.18], "O58": [8.3, 6.22, 0.66], "O59": [10.3, 7.45, 8.75], "O60": [10.53, 5.27, -0.52], "O61": [3.19, 4.52, 9.29], "O62": [9.31, 2.81, 9.74], "O63": [8.18, 2.91, 4.42], "O64": [10.93, 11.56, 7.61], "O65": [2.87, 2.57, 7.71], "O66": [3.0, 2.61, 5.1], "O67": [12.52, 3.76, 3.04], "O68": [0.62, 3.38, 0.46], "Te69": [6.67, 8.85, 4.73], "Te70": [9.38, 10.82, 1.13], "Te71": [9.65, 7.74, 2.56], "Te72": [0.66, 9.06, 1.11], "Te73": [5.09, 2.16, 10.44], "Te74": [8.06, 4.77, 4.2], "Te75": [10.74, 3.15, 3.32], "Te76": [2.0, 1.42, 6.29], "Te77": [3.09, 9.16, 7.18], "Te78": [2.12, -0.57, 10.08], "Te79": [0.92, 4.69, 1.84], "Te80": [2.96, 6.22, 10.08], "Te81": [5.95, 10.69, 9.18], "Te82": [5.45, 0.39, 5.89], "Te83": [9.3, 8.22, 6.93], "Te84": [7.28, 1.23, 3.2], "Te85": [7.06, 7.59, 0.18], "Te86": [10.67, 11.23, 5.78], "Te87": [1.27, 6.26, 6.94], "Te88": [11.96, 1.75, 0.25], "Te89": [10.88, 2.98, 6.72], "Te90": [5.0, 6.13, 6.02], "Te91": [8.67, 4.44, 11.09], "Te92": [8.45, 1.45, 8.8], "Te93": [0.02, 11.86, 3.44], "Te94": [11.26, 5.83, 8.82], "Te95": [3.37, 2.03, 3.28], "Te96": [0.31, 8.09, 4.4], "Te97": [7.46, 4.74, 7.73], "Te98": [5.14, 4.82, 2.17], "Te99": [10.5, 10.14, 9.27], "Te100": [1.91, 2.93, 9.31], "Te101": [4.96, 10.93, 1.55], "Sb102": [3.6, 7.85, 2.86]}}, "gap_in_hse06_ev": 3.88, "gap_in_r2scan_ev": 3.06, "levels": [{"charges": "+1/0", "above_valence_edge_in_hse06_ev": 1.95, "below_conduction_edge_in_hse06_ev": 1.93, "above_valence_edge_in_r2scan_ev": 1.42, "notes_on_hse06": ["Here a carrier lies mainly on the film's atoms beyond the defect's first neighbours at charge +1, in a trap that the film has anyway or that the defect made."]}, {"charges": "0/−1", "above_valence_edge_in_hse06_ev": 0.77, "below_conduction_edge_in_hse06_ev": 3.1, "above_valence_edge_in_r2scan_ev": 0.37}, {"charges": "+1/−1", "above_valence_edge_in_hse06_ev": 1.36, "below_conduction_edge_in_hse06_ev": 2.52, "above_valence_edge_in_r2scan_ev": 0.89, "notes_on_hse06": ["Here a carrier lies mainly on the film's atoms beyond the defect's first neighbours at charge +1, in a trap that the film has anyway or that the defect made."]}], "vertical_levels": [{"from_charge": "0", "to_charge": "+1", "above_valence_edge_in_hse06_ev": 0.26, "below_conduction_edge_in_hse06_ev": 3.62}, {"from_charge": "0", "to_charge": "−1", "above_valence_edge_in_hse06_ev": 2.4, "below_conduction_edge_in_hse06_ev": 1.48}], "states_in_hse06": [{"charge": "+1", "unpaired_electrons": 0, "carriers": "some trapped elsewhere in the film", "lowest_of_the_charges_tried_at_fermi_levels": "below 1.36 eV", "formation_energy_in_r2scan_ev": -1.31, "correction_included_in_hse06_ev": -0.02, "bonds_of_the_added_Sb": "O at 1.94, O at 2.01, O at 2.03 Å", "trapped_pairs": [{"what": "two holes, on a Te that five or six short bonds show to be hexavalent", "mainly_on": [{"atom": "Te96", "from_the_added_atom_angstrom": 3.4, "bonds": "O at 1.89, O at 1.90, O at 1.91, O at 1.92, O at 1.99, O at 2.02 Å"}]}], "other_minima": [{"uncorrected_energy_over_this_in_hse06_ev": 0.1, "unpaired_electrons": 0, "carriers": "on or beside the defect"}], "unpaired_electrons_tried_in_either_method": [0], "starts": {"HSE06": 2, "r²SCAN": 13}, "largest_force_ev_per_angstrom": 0.016, "relaxed_positions_of_atoms_that_moved_over_0.15_angstrom": {"O1": [0.4, 10.68, 10.75], "O3": [11.85, 5.96, 6.82], "O4": [8.82, 9.33, 8.55], "O8": [0.6, 1.39, 1.88], "O11": [9.75, 11.62, 9.8], "O12": [6.32, 7.53, 6.37], "O13": [-0.1, 10.09, 5.11], "O15": [1.09, 6.76, 8.93], "O16": [11.12, 7.87, 4.27], "O17": [11.57, 1.01, 5.39], "O18": [5.8, 6.83, 1.3], "O21": [7.22, 0.23, 4.88], "O22": [8.02, 9.39, 6.05], "O24": [3.46, 0.17, 6.6], "O25": [2.2, 8.82, 4.35], "O26": [6.08, 5.1, 4.92], "O27": [0.18, 3.0, 7.37], "O30": [5.82, 5.26, 7.71], "O31": [7.29, 2.85, 7.96], "O33": [3.37, 7.47, 7.59], "O34": [8.56, 7.44, 4.05], "O36": [8.09, 8.59, 1.61], "O39": [0.31, 8.0, 2.68], "O40": [2.4, 8.76, 0.71], "O41": [3.11, 2.37, 10.6], "O43": [0.89, 6.37, 4.81], "O44": [9.66, 4.5, 2.93], "O45": [1.12, 10.47, 2.27], "O48": [10.66, 8.93, 6.6], "O49": [1.87, 9.85, 8.59], "O50": [9.92, 4.45, 7.86], "O51": [1.63, 5.78, 11.44], "O52": [7.17, 0.87, 10.04], "O55": [10.81, 3.66, 5.2], "O56": [0.82, 8.13, 6.53], "O57": [4.71, 7.57, 4.58], "O58": [8.48, 6.2, 0.67], "O59": [10.24, 7.17, 8.69], "O60": [10.58, 5.12, -0.55], "O61": [2.96, 4.73, 9.18], "O62": [9.32, 2.62, 9.9], "O63": [8.04, 2.84, 4.5], "O64": [10.95, 11.31, 7.44], "Te69": [6.52, 8.83, 4.9], "Te71": [9.79, 7.8, 2.74], "Te73": [5.05, 2.26, 10.56], "Te77": [3.2, 9.29, 7.26], "Te80": [2.6, 6.4, 9.99], "Te81": [5.97, 10.8, 9.3], "Te83": [9.07, 8.09, 7.08], "Te85": [7.2, 7.56, 0.33], "Te86": [10.76, 10.75, 5.69], "Te87": [1.1, 6.25, 6.85], "Te89": [11.09, 2.44, 6.62], "Te93": [0.21, 11.8, 3.25], "Te94": [11.17, 5.56, 8.71], "Te96": [0.41, 8.2, 4.59], "Te97": [7.66, 4.65, 7.72], "Te99": [10.5, 9.97, 9.31], "Sb102": [3.44, 7.87, 3.05]}}, {"charge": "0", "unpaired_electrons": 1, "carriers": "on or beside the defect", "formation_energy_in_r2scan_ev": 0.11, "bonds_of_the_added_Sb": "O at 1.90, O at 1.94, O at 2.04, O at 2.22, O at 2.26 Å", "atoms_with_most_spin": [{"atom": "Sb102", "spin": 0.37}, {"atom": "O25", "spin": 0.18, "from_the_added_atom_angstrom": 1.9, "bonds": "Sb at 1.94, Te at 2.05 Å"}, {"atom": "O18", "spin": 0.1, "from_the_added_atom_angstrom": 2.3, "bonds": "Te at 1.89, Sb at 2.26 Å"}], "unpaired_electrons_tried_in_either_method": [1], "starts": {"HSE06": 1, "r²SCAN": 19}, "largest_force_ev_per_angstrom": 0.022, "relaxed_positions_of_atoms_that_moved_over_0.15_angstrom": {"O1": [0.69, 10.63, 11.0], "O5": [4.84, 3.05, 3.27], "O18": [5.4, 7.14, 1.2], "O19": [6.95, 4.53, 2.56], "O23": [4.5, 0.54, 3.77], "O25": [2.55, 8.18, 4.08], "O26": [6.18, 4.87, 5.12], "O28": [4.83, 9.48, 2.71], "O33": [3.74, 7.35, 7.63], "O40": [2.61, 8.81, 1.09], "O42": [4.89, 4.07, 11.74], "O57": [5.18, 7.31, 4.1], "O58": [8.03, 6.25, 0.69], "O60": [10.4, 5.44, -0.48], "Te85": [6.92, 7.75, 0.26], "Te91": [8.56, 4.58, 11.07], "Te95": [3.27, 1.9, 3.3], "Te96": [0.52, 8.03, 4.35], "Te98": [5.01, 4.68, 2.29], "Sb102": [3.84, 7.85, 2.67]}}, {"charge": "−1", "unpaired_electrons": 0, "carriers": "on or beside the defect", "lowest_of_the_charges_tried_at_fermi_levels": "above 1.36 eV", "formation_energy_in_r2scan_ev": 0.48, "correction_included_in_hse06_ev": 0.03, "bonds_of_the_added_Sb": "O at 1.94, O at 2.00, O at 2.12, O at 2.30 Å", "unpaired_electrons_tried_in_either_method": [0, 2], "starts": {"HSE06": 1, "r²SCAN": 20}, "largest_force_ev_per_angstrom": 0.031, "relaxed_positions_of_atoms_that_moved_over_0.15_angstrom": {"O2": [9.72, 9.36, 11.0], "O4": [8.88, 9.42, 8.15], "O7": [4.74, 9.6, 8.56], "O11": [9.46, 11.6, 9.81], "O16": [10.26, 7.86, 4.52], "O17": [11.48, 1.58, 5.5], "O22": [8.22, 9.37, 5.56], "O26": [6.19, 4.93, 5.08], "O27": [0.15, 3.48, 7.45], "O30": [5.9, 5.45, 7.79], "O31": [7.59, 3.14, 7.75], "O33": [3.74, 7.39, 7.64], "O34": [7.86, 7.25, 3.74], "O35": [7.74, 5.16, 9.66], "O39": [0.38, 7.67, 2.64], "O40": [2.37, 8.89, 1.1], "O48": [10.95, 9.37, 6.5], "O49": [2.05, 9.68, 8.8], "O50": [10.05, 4.89, 7.99], "O51": [1.9, 5.71, 11.55], "O52": [7.14, 1.22, 9.96], "O57": [4.92, 7.43, 4.33], "O59": [10.48, 7.51, 9.04], "O60": [10.66, 5.24, -0.37], "O62": [9.47, 2.73, 9.87], "O64": [11.01, 11.74, 7.61], "Te69": [6.49, 8.74, 4.59], "Te71": [9.43, 7.78, 2.78], "Te72": [0.54, 9.07, 1.2], "Te77": [3.24, 9.16, 7.32], "Te83": [9.46, 8.25, 6.39], "Te90": [5.12, 6.14, 6.13], "Te92": [8.6, 1.47, 8.82], "Te94": [11.33, 5.9, 8.95], "Te96": [0.59, 8.21, 4.52], "Te97": [7.81, 4.96, 7.78], "Te99": [10.33, 9.93, 9.22]}}]}